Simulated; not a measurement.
{"formula": "Na2BeGeTe4", "space_group": "I-4", "property": "Bader charges", "method": {"name": "r²SCAN+rVV10, with Bader's analysis of the density", "program": "our DFT code", "known_error": "In our tests on over 100 crystals, our DFT code's and VASP's mean charges of an element differed by 0.01 e in the median, and by about 0.3 e at most, in perchlorates, where our DFT code's match a calculation with all the electrons."}, "notes": ["A Bader charge is not an oxidation state: in a salt it's usually smaller, and in an alloy it also counts how the atoms share the space.", "Our own script averages the atoms' charges, and gives any maximum of the density on a bond between two like atoms of a non-metal or metalloid to those atoms.", "The values leave out spin–orbit coupling.", "The remaining notes are on the crystal's structure and ground state.", "Without spin–orbit coupling, a narrow gap in r²SCAN+rVV10 of a compound of Sb, Te, Hg or Tl can be too wide as well as too narrow."], "values": {"mean_charges_e": {"Na": 0.85, "Be": 1.55, "Ge": 0.45, "Te": -0.93}, "mean_basin_volumes_Å3": {"Na": 11.2, "Be": 3.0, "Ge": 20.1, "Te": 49.4}}, "structure": {"cell": {"a": 7.127, "c": 9.572}, "sites": [["Na", "2a", 0, 0, 0], ["Na", "2c", 0, 0.5, 0.25], ["Be", "2b", 0, 0, 0.5], ["Ge", "2d", 0, 0.5, 0.75], ["Te", "8g", 0.1827, 0.2466, 0.6106]], "relaxed_in": "r²SCAN+rVV10", "starting_structure": "a calculated one from the Alexandria database"}, "ground_state": {"method": "r²SCAN+rVV10", "program": "our DFT code", "energy_above_hull_meV_per_atom": 45, "magnetic_order": "none"}, "run_times": {"this_property": ["Our DFT code, r²SCAN+rVV10 single point with Bader charges (8 atoms, 192 k-points): 31 s on 4 vCPUs (Intel Xeon)."]}}